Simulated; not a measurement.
{"formula": "TlVCl2F", "space_group": "P4/mmm", "property": "electric field gradients and quadrupole couplings", "method": {"name": "r²SCAN+U (U = 1 eV on V)", "program": "dft", "known_error": "In our tests on 74 crystals, none a known magnet or with a U, 83 quadrupole couplings lay typically 10% from the measured ones, but small ones can be far off, and in four salts with nearly degenerate d orbitals Fe's Mössbauer splittings were mostly 1.6 to 3 times too large."}, "notes": ["The gradients are for atoms at rest. Vzz is the tensor's principal value of largest size. A coupling is the size of eQVzz/h, for the isotope's tabulated quadrupole moment Q (Stone, IAEA, INDC(NDS)-0833, 2021).", "Spin–orbit coupling is left out, which can move the gradients at and beside Tl. In our tests it moved some heavy elements' by next to nothing, and Bi's in Bi₂Se₃ by over half.", "We haven't compared a gradient at Tl with measurement, so the known error doesn't cover it.", "The gradients are those of the magnetic state, whose order, uneven filling of the orbitals or slight distortion can give a site a gradient or an asymmetry that the structure's symmetry forbids. Where it makes a site's atoms differ, the largest is given. An NQR line leaves out the hyperfine field of that order, which would split it.", "The remaining notes are on the crystal's structure and ground state.", "In our tests on five chlorides and bromides, the gap in r²SCAN with a U was up to 1.5 eV too narrow. We have tested no fluoride, whose gap may be several eV too narrow.", "With spin–orbit coupling a gap in r²SCAN+U is usually too narrow, so it needn't be nearer the real one than the gap without.", "r²SCAN+U can choose the wrong magnetic order, or give one to a crystal that really has none."], "values": {"sites": {"Tl": {"Vzz_1e21_V_per_m2": -1.53, "asymmetry": 0.0}, "V": {"Vzz_1e21_V_per_m2": -6.04, "asymmetry": 0.0, "isotope": "51V", "quadrupole_coupling_size_MHz": 7.6, "highest_NQR_line_MHz": 1.63}, "Cl": {"Vzz_1e21_V_per_m2": 7.72, "asymmetry": 0.32, "Vzz_axis": "at right angles to c (towards a neighbouring V)", "isotope": "35Cl", "quadrupole_coupling_size_MHz": 15.2, "highest_NQR_line_MHz": 7.76}, "F": {"Vzz_1e21_V_per_m2": 9.16, "asymmetry": 0.0}}}, "structure": {"cell": {"a": 5.088, "c": 4.095}, "sites": [["Tl", "1a", 0, 0, 0], ["V", "1d", 0.5, 0.5, 0.5], ["Cl", "2e", 0, 0.5, 0.5], ["F", "1c", 0.5, 0.5, 0]], "relaxed_in": "r²SCAN+U (U = 1 eV on V)", "starting_structure": "a calculated one from the Alexandria database"}, "ground_state": {"method": "r²SCAN+U", "program": "dft", "energy_above_hull_meV_per_atom": 46, "magnetic_order": "antiferromagnetic"}, "notes_on_the_results": {"notes": ["By Löwdin's projections, Cl's p orbital along the axis of Vzz holds 1.78 electrons, and the two across it 1.86 each on average. These counts move charge from anions to cations, so they compare only between sites with like neighbours, and to about 0.03 electron. In our tests an imbalance of under 0.2 electron followed the gradient poorly."]}, "run_times": {"this_property": ["r²SCAN+U single point with electric field gradients (10 atoms, 192 k-points, spin-polarised): 19 s on 4 vCPUs (Intel Xeon).", "r²SCAN+U single point (10 atoms, 192 k-points, spin-polarised): 23 s on 4 vCPUs (Intel Xeon).", "Together these used 2.8 vCPU-minutes."]}}